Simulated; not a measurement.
{"material": "amorphous Al₀.₈Zr₀.₂O₁.₆ on Ge₇Sn", "family": "amorphous insulators on silicon, germanium and other cubic channels", "design": {"channel": "Ge7Sn", "host": "Al", "guest": "Zr", "share": 0.2, "nitrogen": 0}, "what": "one periodic stack of amorphous Al₀.₈Zr₀.₂O₁.₆ and Ge₇Sn(001), with two interfaces", "formula": "Al48Sn12Zr12Ge76O112", "method": "A stack is periodic, with two abrupt interfaces on Ge₇Sn(001), and has no native oxide, interlayer, hydrogen or fixed charge. The insulator has just enough extra anions to take the electrons of the faces' cut bonds. The channel is an unstrained, ordered cell of eight atoms, and not a random alloy. The insulator was melted and quenched between the faces by the learned potential PET-MAD, with every mass set to 25 u, under restraints that keep the channel whole, its back bonds free of anions, the anions apart and the film unpolarised. Then r²SCAN relaxed it for up to about eight steps at one k-point, with the channel's inner planes held, and lined up the two sides by the potentials at their atoms. The insulator's edges are medians over 6 cells of the glass alone, which PET-MAD quenched and r²SCAN relaxed. They are from PBE0 with 1/ε∞ of exact exchange, in one snapshot of PET-MAD's zero-point and 300 K vibrations. The channel's edges are HSE06's at r²SCAN's lattice, with the valence edge raised as spin–orbit coupling raises r²SCAN's. The code is our DFT code, but for the channel's lattice and spin–orbit shift and the glass's ε∞, which are VASP's.", "check_against_measurements": {"summary": "This method failed its check, against internal photoemission from one group on 12 channels and photoemission from seven groups on silicon. Between channels, a change in the insulator's conduction edge over the channel's valence edge was 0.68 eV off (root mean square), where 0.5 was allowed and predicting no change gives 0.70. A change of insulator was 0.69 eV off for electrons, against 0.64, and 0.87 for holes, against 0.92. Without silica, both were about twice as far off as predicting no change. Against internal photoemission, the conduction edges of insulators other than silica lay 0.5 eV too low on silicon, on average, and 0.5 eV too high on germanium. Barriers for holes were 0.7 eV too high on average, and Al₂O₃'s and HfO₂'s on silicon 0.9 to 2.3 eV too high. Nine of the alloy channels weren't compared, SiGe among them. The channel's gap, which the barrier for electrons subtracts, is unchecked, as are the density, the permittivity and the bonds.", "properties": {}}, "caveats": ["The potential feels no long-range field, and it sets where the ions near the interface end up, and so the interface's dipole. Melting eight pairs again in r²SCAN moved their mean barriers by up to 0.7 eV, and the standard errors leave that out.", "A stack has a gap if r²SCAN gives it over 0.3 eV at its one k-point. The others are averaged in, and the mean is unsound if they are the majority.", "By our own rule, a cell is partly crystallised if its cations' strongest Bragg peak is over half a perfect crystal's. Glassy ones have 0.15 to 0.4 of it, and some lie between.", "The hybrid's gaps of these glasses can miss those of real films by about 2 eV either way. Silica's is 9.9 eV against a measured 8.9 (Afanas'ev and Stesmans, 2000)."], "caution": "Some of these results are doubtful; see the notes after them.", "against_photoemission": "This very pair wasn't compared. In the check's Al₂O₃ on Ge₇Sn, the insulator's conduction edge over the channel's valence edge is within 0.1 eV of one group's measured value, and the barrier for holes is 0.97 eV above what follows from that group's gap of the insulator. This design may miss by another amount.", "this_stack": {"electron_barrier_ev": 2.428, "hole_barrier_ev": 4.468, "r2scan_gap_at_one_k_point_ev": 0.195}, "mean_of_all_stacks": {"electron_barrier_ev": 3.314, "hole_barrier_ev": 3.587, "percent_with_a_gap": 80.0}, "partly_crystallised": false, "strongest_bragg_peak_of_the_cations": 0.195, "mean_atom_of_the_channel_faces": {"bonds_to_insulator_anions": 2.062, "bonds_to_insulator_cations": 0.0, "bonds_along_the_face": 0.0, "share_with_under_four_bonds": 0.062}, "largest_force_left_ev_angstrom": 0.48, "quench_ps": 13.8, "structure_from_learned_potential": {"lattice_angstrom": [[11.592, 0.0, 0.0], [0.0, 11.592, 0.0], [0.0, 0.0, 32.486]], "sites_fractional": [["Ge", 0.958, 0.9408, 0.4556], ["Ge", 0.2519, 0.2622, 0.4677], ["Ge", 0.9837, 0.4611, 0.446], ["Ge", 0.2938, 0.7671, 0.4623], ["Ge", 0.4888, 0.9908, 0.4487], ["Ge", 0.7852, 0.2542, 0.4516], ["Ge", 0.5791, 0.5321, 0.4473], ["Ge", 0.7461, 0.7564, 0.4396], ["Ge", 0.1335, 0.3599, 0.4072], ["Sn", 0.3672, 0.143, 0.4086], ["Ge", 0.1272, 0.8583, 0.413], ["Sn", 0.3871, 0.613, 0.4106], ["Ge", 0.6474, 0.3705, 0.4028], ["Sn", 0.8891, 0.1082, 0.4038], ["Ge", 0.6182, 0.8799, 0.4], ["Sn", 0.883, 0.6178, 0.4], ["Ge", 0.0089, 0.251, 0.3581], ["Ge", 0.2419, 0.9973, 0.3629], ["Ge", 0.0112, 0.7561, 0.3583], ["Ge", 0.2475, 0.4932, 0.3614], ["Ge", 0.5056, 0.2583, 0.3597], ["Ge", 0.746, 0.9969, 0.3568], ["Ge", 0.4975, 0.7497, 0.3581], ["Ge", 0.75, 0.4954, 0.3544], ["Ge", 0.125, 0.125, 0.3137], ["Ge", 0.375, 0.375, 0.3137], ["Ge", 0.125, 0.625, 0.3137], ["Ge", 0.375, 0.875, 0.3137], ["Ge", 0.625, 0.125, 0.3137], ["Ge", 0.875, 0.375, 0.3137], ["Ge", 0.625, 0.625, 0.3137], ["Ge", 0.875, 0.875, 0.3137], ["Ge", 0.0041, 0.9959, 0.2706], ["Ge", 0.2459, 0.2541, 0.2706], ["Ge", 0.0041, 0.4959, 0.2706], ["Ge", 0.2459, 0.7541, 0.2706], ["Ge", 0.5041, 0.9959, 0.2706], ["Ge", 0.7459, 0.2541, 0.2706], ["Ge", 0.5041, 0.4959, 0.2706], ["Ge", 0.7459, 0.7541, 0.2706], ["Ge", 0.125, 0.375, 0.2245], ["Sn", 0.375, 0.125, 0.2245], ["Ge", 0.125, 0.875, 0.2245], ["Sn", 0.375, 0.625, 0.2245], ["Ge", 0.625, 0.375, 0.2245], ["Sn", 0.875, 0.125, 0.2245], ["Ge", 0.625, 0.875, 0.2245], ["Sn", 0.875, 0.625, 0.2245], ["Ge", 0.0041, 0.2541, 0.1784], ["Ge", 0.2459, 0.9959, 0.1784], ["Ge", 0.0041, 0.7541, 0.1784], ["Ge", 0.2459, 0.4959, 0.1784], ["Ge", 0.5041, 0.2541, 0.1784], ["Ge", 0.7459, 0.9959, 0.1784], ["Ge", 0.5041, 0.7541, 0.1784], ["Ge", 0.7459, 0.4959, 0.1784], ["Ge", 0.125, 0.125, 0.1353], ["Ge", 0.375, 0.375, 0.1353], ["Ge", 0.125, 0.625, 0.1353], ["Ge", 0.375, 0.875, 0.1353], ["Ge", 0.625, 0.125, 0.1353], ["Ge", 0.875, 0.375, 0.1353], ["Ge", 0.625, 0.625, 0.1353], ["Ge", 0.875, 0.875, 0.1353], ["Ge", 0.9936, 0.0046, 0.0897], ["Ge", 0.2548, 0.245, 0.0947], ["Ge", 0.0049, 0.494, 0.0906], ["Ge", 0.2368, 0.7668, 0.0897], ["Ge", 0.515, 0.9858, 0.0916], ["Ge", 0.7439, 0.2555, 0.0906], ["Ge", 0.5016, 0.5054, 0.0933], ["Ge", 0.7556, 0.7471, 0.0905], ["Ge", 0.132, 0.3617, 0.0517], ["Sn", 0.3974, 0.1313, 0.0484], ["Ge", 0.1119, 0.8902, 0.0413], ["Sn", 0.3859, 0.6491, 0.0473], ["Ge", 0.6279, 0.3896, 0.0487], ["Sn", 0.8714, 0.1389, 0.0377], ["Ge", 0.6532, 0.8832, 0.0441], ["Sn", 0.9043, 0.6409, 0.0399], ["Ge", 0.0543, 0.2378, 0.9899], ["Ge", 0.2458, 0.0279, 0.0037], ["Ge", 0.9674, 0.8088, 0.9804], ["Ge", 0.2681, 0.4864, 0.0143], ["Ge", 0.485, 0.3003, 0.0033], ["Ge", 0.7435, 0.0151, 0.9783], ["Ge", 0.5523, 0.7319, 0.9988], ["Ge", 0.7439, 0.5167, 0.0011], ["O", 0.962, 0.1598, 0.9558], ["O", 0.966, 0.1901, 0.8357], ["Al", 0.1553, 0.526, 0.5886], ["Al", 0.3375, 0.9075, 0.6597], ["O", 0.0277, 0.0411, 0.6684], ["Zr", 0.9127, 0.6556, 0.6751], ["O", 0.2841, 0.8472, 0.6163], ["Al", 0.5905, 0.7559, 0.8951], ["O", 0.8273, 0.9198, 0.7876], ["O", 0.2925, 0.9954, 0.5425], ["O", 0.5022, 0.8762, 0.5698], ["O", 0.2518, 0.424, 0.5718], ["Al", 0.5685, 0.2253, 0.5789], ["Al", 0.9137, 0.3274, 0.6733], ["O", 0.6771, 0.2102, 0.7375], ["O", 0.0761, 0.6462, 0.8304], ["O", 0.3309, 0.2908, 0.6392], ["O", 0.2344, 0.2502, 0.7775], ["Al", 0.9528, 0.0678, 0.7129], ["Al", 0.3016, 0.3649, 0.8747], ["O", 0.3721, 0.3952, 0.9877], ["Zr", 0.4378, 0.594, 0.8175], ["Zr", 0.0368, 0.5516, 0.7799], ["Zr", 0.7891, 0.1098, 0.5529], ["O", 0.8619, 0.7184, 0.852], ["O", 0.8301, 0.8594, 0.4684], ["O", 0.5114, 0.362, 0.5609], ["Al", 0.7129, 0.4955, 0.8982], ["O", 0.785, 0.4618, 0.9471], ["O", 0.5889, 0.4494, 0.492], ["O", 0.8806, 0.3643, 0.4685], ["Zr", 0.6217, 0.5197, 0.5461], ["O", 0.0693, 0.7544, 0.6551], ["Al", 0.4498, 0.111, 0.6955], ["O", 0.8455, 0.5663, 0.779], ["Al", 0.9231, 0.4209, 0.9283], ["O", 0.3285, 0.9553, 0.9657], ["Al", 0.3707, 0.9074, 0.7425], ["O", 0.4539, 0.8734, 0.6939], ["O", 0.0623, 0.894, 0.5785], ["Al", 0.0381, 0.1322, 0.6259], ["O", 0.1425, 0.0937, 0.8109], ["O", 0.753, 0.5937, 0.6955], ["Zr", 0.971, 0.0232, 0.8065], ["O", 0.4209, 0.271, 0.8833], ["O", 0.7986, 0.226, 0.6624], ["O", 0.3712, 0.8917, 0.4472], ["O", 0.8632, 0.4166, 0.6346], ["O", 0.3623, 0.4611, 0.8381], ["O", 0.8772, 0.9823, 0.8579], ["Zr", 0.9207, 0.1267, 0.8983], ["O", 0.6647, 0.8361, 0.7255], ["Al", 0.8051, 0.8863, 0.736], ["O", 0.6558, 0.4214, 0.7579], ["Al", 0.4499, 0.0098, 0.5471], ["O", 0.2081, 0.6678, 0.5847], ["O", 0.4821, 0.729, 0.8576], ["O", 0.8314, 0.885, 0.9742], ["O", 0.0233, 0.97, 0.7459], ["O", 0.5154, 0.7808, 0.9459], ["O", 0.2698, 0.923, 0.7848], ["O", 0.6926, 0.7482, 0.8057], ["Al", 0.9339, 0.8659, 0.5472], ["O", 0.6567, 0.8289, 0.6378], ["O", 0.1786, 0.5699, 0.9818], ["O", 0.5815, 0.2763, 0.634], ["O", 0.3356, 0.3623, 0.494], ["Zr", 0.386, 0.7238, 0.5721], ["Al", 0.3235, 0.1545, 0.6128], ["O", 0.8639, 0.3774, 0.7232], ["Al", 0.5452, 0.3191, 0.749], ["O", 0.9024, 0.7956, 0.7103], ["O", 0.6408, 0.6892, 0.5738], ["O", 0.3198, 0.7584, 0.5151], ["O", 0.2516, 0.9381, 0.8725], ["Al", 0.6551, 0.8466, 0.581], ["Al", 0.4755, 0.1865, 0.8414], ["O", 0.4688, 0.6764, 0.6274], ["O", 0.4198, 0.4309, 0.753], ["O", 0.7304, 0.2688, 0.5757], ["Al", 0.7258, 0.3352, 0.6238], ["O", 0.7901, 0.914, 0.5628], ["O", 0.7785, 0.3085, 0.8096], ["O", 0.7661, 0.0697, 0.9237], ["O", 0.3788, 0.0663, 0.7405], ["Al", 0.2763, 0.0902, 0.7817], ["Al", 0.1766, 0.5326, 0.6954], ["O", 0.4699, 0.2585, 0.7054], ["O", 0.8978, 0.3082, 0.894], ["O", 0.5192, 0.0222, 0.4996], ["O", 0.5013, 0.6486, 0.7555], ["Al", 0.5991, 0.8968, 0.6806], ["O", 0.6811, 0.875, 0.8777], ["Zr", 0.6274, 0.6368, 0.6365], ["Al", 0.5892, 0.7707, 0.7672], ["Al", 0.1317, 0.4971, 0.939], ["Zr", 0.388, 0.8768, 0.8377], ["O", 0.0389, 0.3778, 0.9602], ["O", 0.2171, 0.3805, 0.7036], ["O", 0.952, 0.1205, 0.5819], ["O", 0.658, 0.6565, 0.47], ["O", 0.5886, 0.051, 0.6825], ["O", 0.9882, 0.976, 0.5096], ["O", 0.0064, 0.5302, 0.576], ["Al", 0.5593, 0.2685, 0.9068], ["O", 0.8372, 0.6523, 0.6218], ["O", 0.0032, 0.5461, 0.9113], ["O", 0.0491, 0.2702, 0.6548], ["Al", 0.4684, 0.3484, 0.6594], ["O", 0.2502, 0.8932, 0.7041], ["Al", 0.895, 0.3508, 0.8413], ["Zr", 0.0887, 0.8406, 0.7108], ["O", 0.1906, 0.4963, 0.7695], ["O", 0.5639, 0.265, 0.9589], ["Al", 0.103, 0.9009, 0.8807], ["Al", 0.7129, 0.1323, 0.6929], ["O", 0.5359, 0.2785, 0.8037], ["O", 0.6125, 0.537, 0.8239], ["O", 0.165, 0.1773, 0.5018], ["O", 0.9229, 0.1671, 0.7529], ["Al", 0.6333, 0.0102, 0.8991], ["O", 0.4418, 0.5683, 0.5473], ["O", 0.6286, 0.6058, 0.9841], ["Al", 0.3766, 0.4217, 0.5421], ["Al", 0.4578, 0.9258, 0.9433], ["O", 0.593, 0.9965, 0.9549], ["Al", 0.9487, 0.5853, 0.5274], ["O", 0.3003, 0.7254, 0.8191], ["Al", 0.1891, 0.3445, 0.652], ["Al", 0.6445, 0.3859, 0.8206], ["O", 0.0364, 0.5305, 0.4894], ["O", 0.9448, 0.7303, 0.5297], ["O", 0.6303, 0.0798, 0.5732], ["O", 0.0667, 0.8787, 0.8277], ["O", 0.0228, 0.3891, 0.8124], ["Al", 0.1095, 0.2545, 0.8162], ["O", 0.1511, 0.4899, 0.6424], ["O", 0.1056, 0.731, 0.7571], ["O", 0.7678, 0.1683, 0.4964], ["Al", 0.9915, 0.6706, 0.8763], ["O", 0.239, 0.4477, 0.9102], ["O", 0.479, 0.9461, 0.89], ["O", 0.2996, 0.6109, 0.7038], ["Al", 0.4322, 0.5558, 0.7176], ["O", 0.0828, 0.0502, 0.8916], ["O", 0.0527, 0.7819, 0.9058], ["O", 0.6353, 0.3747, 0.8797], ["O", 0.2015, 0.2497, 0.8614], ["O", 0.0273, 0.5578, 0.7105], ["Al", 0.1585, 0.7708, 0.8058], ["O", 0.8211, 0.4903, 0.8574], ["O", 0.8079, 0.5262, 0.543], ["O", 0.5917, 0.1423, 0.8746], ["Al", 0.7911, 0.8527, 0.8384], ["Al", 0.8069, 0.267, 0.7581], ["O", 0.675, 0.4827, 0.6085], ["O", 0.1818, 0.1544, 0.9799], ["Al", 0.7704, 0.5001, 0.7375], ["Zr", 0.1386, 0.0518, 0.5432], ["O", 0.3634, 0.06, 0.654], ["O", 0.4299, 0.1459, 0.5759], ["O", 0.3635, 0.091, 0.8291], ["Al", 0.2143, 0.0914, 0.8625], ["O", 0.6738, 0.6355, 0.8971], ["Al", 0.2745, 0.3798, 0.7537], ["O", 0.1767, 0.1345, 0.6015], ["O", 0.4827, 0.8731, 0.7808], ["Al", 0.7611, 0.6162, 0.8256], ["Al", 0.1429, 0.7919, 0.6068], ["O", 0.8079, 0.016, 0.7057], ["Al", 0.859, 0.5217, 0.5945], ["O", 0.509, 0.4872, 0.6766]]}, "structure_after_r2scan": {"lattice_angstrom": [[11.592, 0.0, 0.0], [0.0, 11.592, 0.0], [0.0, 0.0, 32.486]], "sites_fractional": [["Ge", 0.9507, 0.9408, 0.4545], ["Ge", 0.2379, 0.2589, 0.4664], ["Ge", 0.9739, 0.4646, 0.4476], ["Ge", 0.2794, 0.7626, 0.4612], ["Ge", 0.48, 0.9796, 0.4477], ["Ge", 0.7739, 0.2552, 0.452], ["Ge", 0.5702, 0.5313, 0.4466], ["Ge", 0.7409, 0.7548, 0.4363], ["Ge", 0.1246, 0.3627, 0.4078], ["Sn", 0.364, 0.1403, 0.4092], ["Ge", 0.1214, 0.8612, 0.4121], ["Sn", 0.3789, 0.6125, 0.4102], ["Ge", 0.6392, 0.3706, 0.4026], ["Sn", 0.8804, 0.1106, 0.4046], ["Ge", 0.614, 0.8802, 0.3975], ["Sn", 0.8805, 0.6169, 0.3986], ["Ge", 0.0058, 0.249, 0.3588], ["Ge", 0.2404, 0.9969, 0.3627], ["Ge", 0.0104, 0.7553, 0.3578], ["Ge", 0.2442, 0.4902, 0.3609], ["Ge", 0.502, 0.2556, 0.3594], ["Ge", 0.7445, 0.9962, 0.3561], ["Ge", 0.4942, 0.7467, 0.3579], ["Ge", 0.7468, 0.4918, 0.3546], ["Ge", 0.125, 0.125, 0.3137], ["Ge", 0.375, 0.375, 0.3137], ["Ge", 0.125, 0.625, 0.3137], ["Ge", 0.375, 0.875, 0.3137], ["Ge", 0.625, 0.125, 0.3137], ["Ge", 0.875, 0.375, 0.3137], ["Ge", 0.625, 0.625, 0.3137], ["Ge", 0.875, 0.875, 0.3137], ["Ge", 0.0041, 0.9959, 0.2706], ["Ge", 0.2459, 0.2541, 0.2706], ["Ge", 0.0041, 0.4959, 0.2706], ["Ge", 0.2459, 0.7541, 0.2706], ["Ge", 0.5041, 0.9959, 0.2706], ["Ge", 0.7459, 0.2541, 0.2706], ["Ge", 0.5041, 0.4959, 0.2706], ["Ge", 0.7459, 0.7541, 0.2706], ["Ge", 0.125, 0.375, 0.2245], ["Sn", 0.375, 0.125, 0.2245], ["Ge", 0.125, 0.875, 0.2245], ["Sn", 0.375, 0.625, 0.2245], ["Ge", 0.625, 0.375, 0.2245], ["Sn", 0.875, 0.125, 0.2245], ["Ge", 0.625, 0.875, 0.2245], ["Sn", 0.875, 0.625, 0.2245], ["Ge", 0.0041, 0.2541, 0.1784], ["Ge", 0.2459, 0.9959, 0.1784], ["Ge", 0.0041, 0.7541, 0.1784], ["Ge", 0.2459, 0.4959, 0.1784], ["Ge", 0.5041, 0.2541, 0.1784], ["Ge", 0.7459, 0.9959, 0.1784], ["Ge", 0.5041, 0.7541, 0.1784], ["Ge", 0.7459, 0.4959, 0.1784], ["Ge", 0.125, 0.125, 0.1353], ["Ge", 0.375, 0.375, 0.1353], ["Ge", 0.125, 0.625, 0.1353], ["Ge", 0.375, 0.875, 0.1353], ["Ge", 0.625, 0.125, 0.1353], ["Ge", 0.875, 0.375, 0.1353], ["Ge", 0.625, 0.625, 0.1353], ["Ge", 0.875, 0.875, 0.1353], ["Ge", 0.9909, 0.0057, 0.0902], ["Ge", 0.2521, 0.2468, 0.0949], ["Ge", 0.0045, 0.494, 0.0904], ["Ge", 0.2357, 0.7673, 0.0909], ["Ge", 0.5106, 0.9887, 0.0914], ["Ge", 0.7426, 0.2563, 0.0908], ["Ge", 0.5003, 0.5057, 0.0937], ["Ge", 0.754, 0.747, 0.0893], ["Ge", 0.1258, 0.3572, 0.0509], ["Sn", 0.3852, 0.126, 0.047], ["Ge", 0.0979, 0.8765, 0.0439], ["Sn", 0.3752, 0.6408, 0.0472], ["Ge", 0.6215, 0.3869, 0.0484], ["Sn", 0.8622, 0.1348, 0.0371], ["Ge", 0.6393, 0.8767, 0.0433], ["Sn", 0.908, 0.6452, 0.0388], ["Ge", 0.0373, 0.2269, 0.9926], ["Ge", 0.2294, 0.0161, 0.0059], ["Ge", 0.9587, 0.8101, 0.9794], ["Ge", 0.2581, 0.4809, 0.0138], ["Ge", 0.4744, 0.2974, 0.0045], ["Ge", 0.7237, 0.0023, 0.9825], ["Ge", 0.5399, 0.7242, 0.9996], ["Ge", 0.7382, 0.5177, 0.0024], ["O", 0.9525, 0.1519, 0.9528], ["O", 0.9392, 0.1793, 0.8312], ["Al", 0.1337, 0.5246, 0.5917], ["Al", 0.3121, 0.9057, 0.661], ["O", 0.0029, 0.0279, 0.6684], ["Zr", 0.8876, 0.6577, 0.6768], ["O", 0.2597, 0.8481, 0.6169], ["Al", 0.5671, 0.7458, 0.8954], ["O", 0.8088, 0.9102, 0.7906], ["O", 0.2856, 0.9846, 0.5404], ["O", 0.485, 0.8679, 0.5697], ["O", 0.2294, 0.4282, 0.5712], ["Al", 0.5361, 0.2252, 0.5793], ["Al", 0.8846, 0.3096, 0.6787], ["O", 0.6454, 0.2089, 0.738], ["O", 0.0489, 0.6317, 0.8287], ["O", 0.2987, 0.2879, 0.6393], ["O", 0.2087, 0.2456, 0.7782], ["Al", 0.927, 0.0716, 0.7117], ["Al", 0.277, 0.3563, 0.8742], ["O", 0.3642, 0.393, 0.9868], ["Zr", 0.4118, 0.5839, 0.8175], ["Zr", 0.9989, 0.5424, 0.7789], ["Zr", 0.7592, 0.1085, 0.5538], ["O", 0.8411, 0.7108, 0.8534], ["O", 0.8244, 0.8568, 0.4655], ["O", 0.4862, 0.3613, 0.5594], ["Al", 0.6948, 0.4854, 0.8995], ["O", 0.7693, 0.4543, 0.947], ["O", 0.5806, 0.4531, 0.4921], ["O", 0.8712, 0.3643, 0.4673], ["Zr", 0.6004, 0.5119, 0.5485], ["O", 0.041, 0.7581, 0.6564], ["Al", 0.4254, 0.1082, 0.6962], ["O", 0.8117, 0.568, 0.7798], ["Al", 0.9062, 0.4078, 0.9286], ["O", 0.3061, 0.9417, 0.9664], ["Al", 0.347, 0.9027, 0.7435], ["O", 0.4283, 0.8669, 0.6945], ["O", 0.0418, 0.8932, 0.5788], ["Al", 0.0115, 0.1211, 0.6253], ["O", 0.1227, 0.0851, 0.8115], ["O", 0.7149, 0.609, 0.6964], ["Zr", 0.9572, 0.0018, 0.8131], ["O", 0.3996, 0.2668, 0.8834], ["O", 0.7611, 0.2182, 0.6626], ["O", 0.3752, 0.8696, 0.4425], ["O", 0.8389, 0.3983, 0.6356], ["O", 0.3287, 0.45, 0.8349], ["O", 0.851, 0.9691, 0.8608], ["Zr", 0.8932, 0.1182, 0.9001], ["O", 0.6395, 0.8357, 0.728], ["Al", 0.7802, 0.8851, 0.739], ["O", 0.6271, 0.4174, 0.7571], ["Al", 0.4465, 0.0096, 0.5485], ["O", 0.1838, 0.6675, 0.5864], ["O", 0.4572, 0.72, 0.8578], ["O", 0.8209, 0.8826, 0.9725], ["O", 0.994, 0.9831, 0.7485], ["O", 0.4969, 0.7685, 0.9461], ["O", 0.2489, 0.9192, 0.7855], ["O", 0.6657, 0.7433, 0.8087], ["Al", 0.9125, 0.8662, 0.5479], ["O", 0.6337, 0.8229, 0.6391], ["O", 0.1653, 0.5614, 0.9812], ["O", 0.5468, 0.2733, 0.6337], ["O", 0.3159, 0.3627, 0.4931], ["Zr", 0.3619, 0.722, 0.5724], ["Al", 0.2952, 0.1515, 0.6135], ["O", 0.8218, 0.399, 0.7201], ["Al", 0.516, 0.3148, 0.7498], ["O", 0.8771, 0.799, 0.7117], ["O", 0.6241, 0.6796, 0.5752], ["O", 0.296, 0.7537, 0.5141], ["O", 0.2328, 0.9338, 0.8743], ["Al", 0.6356, 0.8345, 0.5822], ["Al", 0.4539, 0.1794, 0.8424], ["O", 0.4457, 0.6723, 0.6261], ["O", 0.3923, 0.429, 0.7537], ["O", 0.6976, 0.2624, 0.5769], ["Al", 0.6979, 0.3254, 0.6261], ["O", 0.765, 0.9124, 0.563], ["O", 0.7539, 0.3053, 0.8073], ["O", 0.7422, 0.0644, 0.9266], ["O", 0.3572, 0.0616, 0.7412], ["Al", 0.2553, 0.0848, 0.7826], ["Al", 0.151, 0.5276, 0.7003], ["O", 0.4403, 0.2563, 0.7059], ["O", 0.8761, 0.299, 0.8927], ["O", 0.5059, 0.0118, 0.4984], ["O", 0.4776, 0.6452, 0.7561], ["Al", 0.5743, 0.8901, 0.6822], ["O", 0.6579, 0.866, 0.8802], ["Zr", 0.6036, 0.6282, 0.6387], ["Al", 0.5653, 0.7666, 0.7694], ["Al", 0.1123, 0.4872, 0.9398], ["Zr", 0.3652, 0.8686, 0.8386], ["O", 0.0215, 0.3677, 0.9606], ["O", 0.1925, 0.3728, 0.7052], ["O", 0.912, 0.1146, 0.5851], ["O", 0.6517, 0.6563, 0.4652], ["O", 0.5626, 0.0446, 0.6834], ["O", 0.9791, 0.967, 0.5087], ["O", 0.9852, 0.5252, 0.5786], ["Al", 0.5378, 0.2613, 0.9077], ["O", 0.814, 0.639, 0.6241], ["O", 0.9838, 0.5325, 0.9104], ["O", 0.023, 0.2593, 0.6545], ["Al", 0.4365, 0.3459, 0.6602], ["O", 0.2237, 0.8937, 0.7049], ["Al", 0.8698, 0.3407, 0.8401], ["Zr", 0.0593, 0.8498, 0.7118], ["O", 0.1565, 0.4968, 0.7645], ["O", 0.5501, 0.2609, 0.9592], ["Al", 0.0895, 0.8868, 0.8832], ["Al", 0.6853, 0.1257, 0.6958], ["O", 0.5106, 0.2729, 0.8043], ["O", 0.5825, 0.5277, 0.8232], ["O", 0.1555, 0.1656, 0.4992], ["O", 0.8965, 0.2084, 0.7307], ["Al", 0.6108, 0.0022, 0.9021], ["O", 0.4216, 0.5684, 0.5465], ["O", 0.6283, 0.6094, 0.9822], ["Al", 0.3527, 0.4241, 0.5415], ["Al", 0.4365, 0.9137, 0.9445], ["O", 0.5685, 0.9869, 0.9564], ["Al", 0.9247, 0.582, 0.531], ["O", 0.2761, 0.7165, 0.8188], ["Al", 0.1579, 0.3397, 0.6548], ["Al", 0.6198, 0.3787, 0.8216], ["O", 0.0154, 0.5344, 0.4921], ["O", 0.9146, 0.7269, 0.534], ["O", 0.5909, 0.0778, 0.5689], ["O", 0.0526, 0.8626, 0.8298], ["O", 0.9963, 0.3799, 0.8104], ["Al", 0.0837, 0.2437, 0.8161], ["O", 0.1271, 0.4864, 0.6452], ["O", 0.0761, 0.7337, 0.7561], ["O", 0.7544, 0.171, 0.4971], ["Al", 0.9709, 0.6575, 0.8765], ["O", 0.219, 0.442, 0.9096], ["O", 0.4564, 0.9354, 0.8908], ["O", 0.2754, 0.608, 0.7042], ["Al", 0.4067, 0.5534, 0.7185], ["O", 0.0535, 0.0362, 0.8867], ["O", 0.0429, 0.7625, 0.9047], ["O", 0.6144, 0.3668, 0.8799], ["O", 0.1752, 0.2416, 0.8619], ["O", 0.9982, 0.5574, 0.7107], ["Al", 0.1334, 0.7522, 0.8055], ["O", 0.7972, 0.4806, 0.8566], ["O", 0.7875, 0.5151, 0.5461], ["O", 0.5686, 0.1336, 0.8757], ["Al", 0.7664, 0.8437, 0.841], ["Al", 0.7713, 0.2847, 0.7536], ["O", 0.6485, 0.4739, 0.6112], ["O", 0.1626, 0.1396, 0.9812], ["Al", 0.7303, 0.5126, 0.7376], ["Zr", 0.1333, 0.0386, 0.541], ["O", 0.3384, 0.0582, 0.6547], ["O", 0.3981, 0.1466, 0.5756], ["O", 0.3414, 0.0859, 0.8299], ["Al", 0.1915, 0.0841, 0.8631], ["O", 0.6531, 0.6247, 0.8911], ["Al", 0.247, 0.3772, 0.7558], ["O", 0.1504, 0.1215, 0.5997], ["O", 0.4592, 0.8689, 0.7821], ["Al", 0.7311, 0.6114, 0.8303], ["Al", 0.1186, 0.7912, 0.6088], ["O", 0.7829, 0.0154, 0.71], ["Al", 0.8398, 0.5073, 0.5978], ["O", 0.4821, 0.4842, 0.6771]]}, "definitions": "The barrier for holes is the channel's valence edge less the insulator's, and that for electrons is the insulator's conduction edge less the channel's. By our own rule, the glass's valence edge passes over one filled level for every 20 anions, which in oxides usually puts it 0.2 to 0.7 eV under the highest, and with nitrogen can put it further. Its conduction edge passes over up to as many empty levels that are spread over fewer than ten atoms.", "notes_on_the_results": {"caveats": ["The channel has next to no gap in this calculation, and any that the real one has would lower the barrier for electrons."]}, "run_times": ["r²SCAN and HSE06 on the channel's crystal in our DFT code (8 atoms): 55 s on 16 vCPUs (Intel Xeon).", "melt, quench and vibrations of the glass with PET-MAD, 6 runs (117 atoms): 1,742 to 2,036 s each on 4 vCPUs (AMD EPYC).", "r²SCAN relaxation of the glass in our DFT code, 6 runs (117 atoms): 76 to 155 s each on 16 vCPUs (AMD EPYC).", "levels of the glass in our DFT code, once with HSE06 and twice with dielectric-dependent PBE0, 6 runs (117 atoms): 183 to 351 s each on 16 vCPUs (AMD EPYC, Intel Xeon).", "melt and quench of the insulator on the channel with PET-MAD, 10 runs (260 atoms): 1,237 to 2,279 s each on 16 vCPUs (AMD EPYC).", "r²SCAN relaxation of the stack in our DFT code, 10 runs (260 atoms): 225 to 798 s each on 16 vCPUs (AMD EPYC, Intel Xeon)."]}